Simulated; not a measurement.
{"formula": "Ag3(AsO4)2", "space_group": "P2_1/c", "property": "refractive index and optical absorption", "method": {"name": "r²SCAN by independent particles, moved to HSE06's gap, without excitons, local fields, phonons or spin–orbit coupling", "program": "dft", "known_error": "We have no test on magnets, and in our tests on 54 other crystals with direct gaps over 1.2 eV, it missed the refractive index measured below the gap by 3% on average."}, "notes": ["The onsets share the error of HSE06's gap. We have no test on such magnets, and in our tests on 44 magnetic insulators of 3d metals HSE06 missed the measured gap by 0.7 eV on average.", "Coordinates of k are in the reciprocal axes of the conventional cell.", "The remaining notes are on the crystal's structure and ground state.", "r²SCAN can choose the wrong magnetic order, or give one to a crystal that really has none."], "caution": "Some of these results are doubtful; see the notes after them.", "structure": {"cell": {"a": 5.847, "b": 11.99, "c": 5.442, "beta": 112.47}, "sites": [["Ag", "2a", 0, 0, 0], ["Ag", "4e", 0.363, 0.1538, 0.7015], ["As", "4e", 0.2492, 0.6215, 0.0967], ["O", "4e", -0.0089, 0.2061, 0.459], ["O", "4e", 0.2142, -0.0015, 0.7566], ["O", "4e", 0.2923, 0.5782, 0.816], ["O", "4e", 0.5194, 0.6781, 0.3054]], "relaxed_in": "r²SCAN", "starting_structure": "a guess, made by putting other elements into another crystal's structure, and relaxing or resizing it with learned potentials"}, "values": {"refractive_index_at_long_wavelengths": 2.56, "electronic_permittivity": 6.57, "refractive_index_at_589_nm": 3.65, "refractive_index_at_589_nm_by_polarisation": {"at 22° from c": 4.07, "at 45° from a": 3.54, "along b": 3.48}, "birefringence_at_long_wavelengths": 0.4, "birefringence_at_589_nm": 0.596, "abbe_number": null, "onset_of_direct_absorption_at_1_per_μm_eV": 1.82, "onset_above_band_gap_eV": 0.03, "onset_of_direct_absorption_at_10_per_μm_eV": 1.92, "direct_absorption_at_589_nm_per_μm": 36, "efficiency_of_an_ideal_solar_cell_0.5_μm_thick_by_direct_absorption_percent": 26.2}, "ground_state": {"method": "r²SCAN", "program": "dft", "energy_above_hull_meV_per_atom": 40, "magnetic_order": "ferrimagnetic"}, "notes_on_the_results": {"notes": ["Every transition is moved up by 1.36 eV, which makes the least direct gap 1.82 eV, as in HSE06. The band gap in HSE06 is 1.79 eV, and without phonons nothing is absorbed between the two.", "The transition across r²SCAN's least direct gap, at a point near k = (0.35, 0, 0.09), is weak: its Kane energy 2|p|²/m is 0.14 eV, as a mean over polarisations. No transition at that point up to 3.0 eV higher has a mean Kane energy of 1 eV.", "The polarisations' onsets lie close together: their spread, from where one reaches 1 per μm to where all do, is 0.04 eV.", "Up to 9 eV, the mean ε₂, smoothed by 0.1 eV, has peaks of 11 at 2.2 eV, 5.9 at 2.9 eV and 2.2 at 6.0 eV.", "Light of 589 nm lies above the direct gap, so the index there is the real part of a complex one, which we haven't tested and which can change fast with the wavelength. The mean index doesn't rise from 656 nm to 486, where it is 3.88 and 1.80, so it has no Abbe number.", "Sunlight (AM1.5G) offers 19.9 mA/cm² above the band gap of 1.79 eV, of which a film 500 nm thick on a mirror, with no reflection at its front, absorbs 19.1. With only the radiative loss of a perfect absorber with that gap, a film's efficiency would be 26.2%. That is as uncertain as the absorption near the edge.", "The shift exceeds the gap that it corrects, so the strength of the absorption near the edge is uncertain. Where that absorption is strong, the index is uncertain too, even at long wavelengths. In a magnet one shift for all transitions is crude, and those within an ion's own shell, which colour many such crystals, are missing. Local fields, which are strong in a molecule or a molecular ion, would lower the index most along its bonds, and can halve the birefringence.", "The remaining notes are on the crystal's structure and ground state.", "The crystal's relaxation moved far from the starting structure.", "Without a U, the gap in r²SCAN of a compound with moments on an open d shell can be several times too narrow."]}, "run_times": {"this_property": ["HSE06 single point with band energies (26 atoms, 20 k-points, bands at 11 k-points, spin-polarised): 91 s on 16 vCPUs (AMD EPYC).", "r²SCAN single point with independent-particle optics (26 atoms, 126 k-points, 213 bands, k·p interpolation between the k-points, spin-polarised): 81 s on 16 vCPUs (AMD EPYC).", "r²SCAN single point with independent-particle optics (26 atoms, 126 k-points, 1 k-point for the optics, 30 empty bands, spin-polarised): 82 s on 16 vCPUs (AMD EPYC).", "Together these used 68 vCPU-minutes."]}}